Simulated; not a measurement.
{"formula": "Rb2Tl2PdO6", "space_group": "C2/m", "property": "electric field gradients and quadrupole couplings", "method": {"name": "r²SCAN", "program": "dft", "known_error": "In our tests on 74 crystals, 83 quadrupole couplings of various elements lay typically 10% from the measured ones, and within 25% four times in five, though small ones can be far off."}, "notes": ["The gradients are for atoms at rest. Vzz is the tensor's principal value of largest size. A coupling is the size of eQVzz/h, for the isotope's tabulated quadrupole moment Q (Stone, IAEA, INDC(NDS)-0833, 2021). A site's number counts its element's sites in the structure's order.", "Spin–orbit coupling is left out, which can move the gradients at and beside Tl. In our tests it moved some heavy elements' by next to nothing, and Bi's in Bi₂Se₃ by over half.", "We haven't compared a gradient at Tl with measurement, so the known error doesn't cover it.", "The remaining notes are on the crystal's structure and ground state.", "In our tests on compounds of Rh, Ir, Pd, Pt or Au with oxygen or a halogen, the gap in r²SCAN was typically 30 to 50% narrower than HSE06's, which may itself be too wide."], "structure": {"cell": {"a": 5.802, "b": 9.887, "c": 6.755, "beta": 106.86}, "sites": [["Rb", "4g", 0, 0.1696, 0], ["Tl", "4h", 0, 0.3348, 0.5], ["Pd", "2c", 0, 0, 0.5], ["O", "4i", 0.2365, 0, 0.3324], ["O", "8j", 0.2047, 0.149, 0.669]], "relaxed_in": "r²SCAN", "starting_structure": "a guess, made by putting other elements into another crystal's structure, and relaxing or resizing it with learned potentials"}, "values": {"sites": {"Rb": {"Vzz_1e21_V_per_m2": -10.4, "asymmetry": 0.13, "Vzz_axis": "at 44° to its shortest bond (to O)", "isotope": "87Rb", "quadrupole_coupling_size_MHz": 33.5, "highest_NQR_line_MHz": 16.8}, "Tl": {"Vzz_1e21_V_per_m2": 21.0, "asymmetry": 0.03}, "Pd": {"Vzz_1e21_V_per_m2": null}, "O1": {"Vzz_1e21_V_per_m2": 8.4, "asymmetry": 0.44, "isotope": "17O", "quadrupole_coupling_size_MHz": 5.2, "highest_NQR_line_MHz": 1.51}, "O2": {"Vzz_1e21_V_per_m2": 8.32, "asymmetry": 0.57, "isotope": "17O", "quadrupole_coupling_size_MHz": 5.15, "highest_NQR_line_MHz": 1.46}}}, "ground_state": {"method": "r²SCAN", "program": "dft", "energy_above_hull_meV_per_atom": 0, "magnetic_order": "none"}, "notes_on_the_results": {"notes": ["In 10²¹ V/m², Vzz comes out as −1.92 (asymmetry 0.04) at Pd. That isn't given as a value, since it's what is left of large parts that cancel, on which our codes have disagreed."]}, "run_times": {"this_property": ["r²SCAN single point with electric field gradients (11 atoms, 192 k-points): 21 s on 4 vCPUs (Intel Xeon)."]}}